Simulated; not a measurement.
{"formula": "ZrAg", "space_group": "P4/nmm", "property": "Bader charges", "method": {"name": "r²SCAN, with Bader's analysis of the density", "program": "our DFT code", "known_error": "In our tests on over 100 crystals, our DFT code's and VASP's mean charges of an element differed by 0.01 e in the median, and by about 0.3 e at most, in perchlorates, where our DFT code's match a calculation with all the electrons."}, "notes": ["A Bader charge is not an oxidation state: in a salt it's usually smaller, and in an alloy it also counts how the atoms share the space.", "Our own script averages the atoms' charges, and gives any maximum of the density on a bond between two like atoms of a non-metal or metalloid to those atoms.", "Electrons between the atoms, as in an electride, count as an atom's unless the density has a maximum there.", "The remaining notes are on the crystal's structure and ground state.", "A crystal with this formula and space group has been made, but this one began from another, predicted structure, and needn't have the same arrangement of atoms."], "caution": "Some of these results are doubtful; see the notes after them.", "structure": {"origin_choice": 2, "cell": {"a": 3.15, "c": 8.185}, "sites": [["Zr", "2c", 0.25, 0.25, 0.1326], ["Ag", "2c", 0.25, 0.25, 0.6105]], "relaxed_in": "r²SCAN", "starting_structure": "a calculated one from the Alexandria database"}, "values": {"mean_charges_e": {"Zr": null, "Ag": -0.55}, "mean_basin_volumes_Å3": {"Zr": 19.0, "Ag": 21.0}, "electrons_outside_the_atoms_per_formula_unit": null}, "ground_state": {"method": "r²SCAN", "program": "our DFT code", "energy_above_hull_meV_per_atom": 44, "magnetic_order": "none"}, "notes_on_the_results": {"notes": ["The density has maxima away from the nuclei, whose 0.13 electrons per formula unit belong to no atom.", "Some are so faint that a small change of the density could remove them. Zr has +0.69 e with them and about +0.55 without, so its charge is not settled.", "The remaining notes are on the crystal's structure and ground state.", "Started from a learned potential's guess instead, DFT relaxes the crystal into another form, with space group P4/nmm and 20.00 Å³ per atom, which is 44 meV per atom lower.", "The crystal lies 44 meV per atom above another structure of this formula, a measured one (COD 1509569) in space group P4/nmm too, with much the same sites but 2% smaller in volume."]}, "run_times": {"this_property": ["Our DFT code, r²SCAN single point with Bader charges (4 atoms, 2,560 k-points): 16 s on 4 vCPUs (AMD EPYC)."]}}